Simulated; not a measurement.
{"formula": "CuCl", "space_group": "F-43m", "property": "each d shell's own U and V, and the gap and moments with them", "method": {"name": "linear response for U and V, starting from the crystal as relaxed in r²SCAN", "program": "dft", "settings": {"element": "Cu"}, "run_in": "PBEsol+U+V", "as_run": ["Linear response in the DFT code, in PBEsol, gives this crystal no U. Cu has a full d shell, with every orbital at least 98% filled, and a full shell barely responds to a shift of its levels, so that a U from it would mean nothing."], "in_general": "U, the repulsion within a d shell, and V, that with the ligands' p shells, come from their occupations' response to shifted levels, self-consistently in PBEsol, on the ground state's structure and magnetic order. A U belongs to its functional and orbitals, here the 2+ ions'. Gaps missed measured ones by 0.7 eV on average. A 3d oxide's valence top can be falsely O p, as in LiCoO₂. The DFT code calculates the states, their responses and each U and V. Our own scripts take means, gaps and orbitals' shares from its outputs, and the middle of any V that it gives only as a range."}, "values": {"mean_U_by_linear_response_in_eV": null, "mean_V_to_the_ligands_by_linear_response_in_eV": null, "band_gap_by_PBEsol+U+V_in_eV": null, "largest_moment_of_an_atom_by_PBEsol+U+V_in_μB": null, "d_share_of_the_valence-band_top_by_PBEsol+U+V_in_%": null}, "structure": {"cell": {"a": 5.357}, "sites": [["Cu", "4a", 0, 0, 0], ["Cl", "4c", 0.25, 0.25, 0.25]], "relaxed_in": "r²SCAN", "starting_structure": "a measured one from the Crystallography Open Database"}, "notes_on_the_results": {"notes": ["Linear response in the DFT code, in PBEsol, gives this crystal no U. Cu has a full d shell, with every orbital at least 98% filled, and a full shell barely responds to a shift of its levels, so that a U from it would mean nothing."]}, "run_times": {"this_calculation": ["PBEsol+U+V ground state (2 atoms, 3×3×3 k-mesh): 1 s on 4 vCPUs (Intel Xeon)."]}}